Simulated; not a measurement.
{"step": "Si–H → bare Si + H on a nearby anion", "site": "a dangling bond on Si, backed by two C and one N", "place": "0.6 Å into the 4H-SiC from interface 1, 4H-SiC(11-20) under nitrided SiO₂", "stack": "nitrided SiO₂ on 4H-SiC(11-20)", "series": ["the step X–H → bare X + H on a nearby anion (X is the site's own atom), at the dangling bonds in a stack of nitrided SiO₂ on 4H-SiC(11-20)"], "model": "The clean cell has 251 atoms and is 10.7 × 10.1 Å in the plane. It repeats 15 Å of 4H-SiC and 12 Å of amorphous SiO₂, with no vacuum. In the plane the 4H-SiC has r²SCAN's lattice constant (a = 3.078 Å). The film is one small, fully bonded network of about 2.3 g/cm³, which stands in for the glass. Each face has seven Si–O and one C–Si bonds to the film, with six threefold N atoms in place of C. The cell is one of 48 networks that were annealed by switching bonds under a model of springs, with four H atoms on chosen sorts of site. The learned potential PET-MAD relaxed the lowest, and r²SCAN chose among eight for a low energy, a clean gap, a small field in the channel and a usual density. The cell was aged until 47 anneals and pushes with PET-MAD proposed nothing that r²SCAN put 0.01 eV lower. r²SCAN then relaxed its atoms and its period. A real interface has many local structures, and this is only one.", "method": "Plane-wave PAW DFT in our DFT code, with waves that fade out about a cutoff of 510 eV and end at 561, the one k-point (¼, ¼, ¼) and 0.01 eV of Gaussian smearing. A model of springs sketched routes for this step, with its possible partners and the sides from which they meet. A learned potential followed those, and proposed 4 routes. The meta-GGA r²SCAN took a single point at each one's top, and relaxed the ends of the lowest 3, with all atoms free in a fixed lattice. It ran a climbing-image nudged elastic band of five inner images on 1 of them. The screened hybrid HSE06 then relaxed that route's ends and band again. The values in the double range-separated hybrid HISS are single points on HSE06's structures. The values in the GGA RPBE are single points on r²SCAN's structures. The periodic images of each stage's fitted dipole are removed by this study's own model of layered dielectrics. Every functional's start, top and end were solved with a search for lower electronic states. This is one step at one site of one model, and another mechanism can be lower. The energies have no vibrations, tunnelling or temperature.", "known_errors": "Against 10 measured activation energies of H₂'s reaction with dangling bonds and of the H's loss, with zero-point terms, HSE06 was 0.35 eV off on average (16% of their size). That missed our marks, but beat predicting no change between like cases. The others' mean misses were: HISS 0.36 eV (17%), r²SCAN 0.39 eV (18%). At the Si and Ge of a channel, its barriers counted from H₂ in the gas were on average 0.33 eV too low (21%), and its energies to free an H atom 0.48 eV too high (18%). Some of the measured barriers count from H₂ dissolved in the oxide, which could move that first error by 0.1 eV (6%) either way. Those are all in Si, SiGe, SiC or SiO₂, and no other material's, passivant's or step's energy was checked. In 162 cases drawn at random, a wider search from another seed found a top over 0.1 eV lower in r²SCAN for 11, by up to 1.05 eV (65% of its barrier). In 124 cases, VASP's r²SCAN barrier on the same structures differed by 0.01 eV on average (0.9%).", "notes": ["In r²SCAN another route's end, with the products placed otherwise, lies 0.16 eV under this one's, so the barrier from there is that much higher."], "conventions": "The reaction energy is the end's less the start's. Each is this route's own local minimum, with the reactants or the products side by side, and their lowest form can lie well under it. Atoms keep their numbers in the clean stack, but for added ones and the site's own H, which follow those, and z runs across the layers. Each near atom is given in one periodic image, so a bond may cross the cell's edge. An IAO charge is an atom's charge in our DFT code's intrinsic atomic orbitals.", "bonds_in_HSE06": {"broken": ["Si157–H252"], "formed": ["N160–H252"]}, "barrier_eV": {"HSE06": 2.89, "HISS": 3.18, "r²SCAN": 2.85, "RPBE": 2.65}, "reverse_barrier_eV": {"HSE06": 0.75, "HISS": 0.88, "r²SCAN": 0.66, "RPBE": 0.6}, "reaction_energy_eV": {"HSE06": 2.13, "HISS": 2.3, "r²SCAN": 2.19, "RPBE": 2.05}, "agreement_of_the_functionals": {"spread_of_the_barrier": "0.53 eV, or 18% of HSE06's barrier", "all_give_the_reaction_energy_one_sign": true}, "paths": {"HSE06": {"distance_along_it_angstrom": [0.0, 0.47, 0.97, 1.44, 1.88, 2.39, 2.83], "uncorrected_energy_eV": [0.0, 0.15, 0.73, 1.87, 2.89, 2.31, 2.13], "lengths_angstrom": {"Si157–H252": [1.48, 1.48, 1.52, 1.68, 2.02, 2.54, 2.92], "N160–H252": [3.19, 2.8, 2.33, 1.84, 1.33, 1.05, 1.03]}}, "r²SCAN": {"distance_along_it_angstrom": [0.0, 0.47, 0.95, 1.39, 1.89, 2.33, 2.81], "uncorrected_energy_eV": [0.0, 0.15, 0.72, 1.76, 2.85, 2.4, 2.19], "lengths_angstrom": {"Si157–H252": [1.48, 1.48, 1.52, 1.66, 2.04, 2.5, 2.91], "N160–H252": [3.19, 2.8, 2.34, 1.89, 1.33, 1.06, 1.03]}}}, "hydrogen's_vibrations_in_r²SCAN": {"moving_atoms_with_all_others_held": ["H252"], "harmonic_modes_per_cm": {"start": [770, 797, 2202], "top": ["1409i", 1197, 1375], "end": [1001, 1023, 3197]}, "zero_point_energy_to_add_eV": {"barrier": {"H": -0.074, "D": -0.053}, "reverse_barrier": {"H": -0.164, "D": -0.116}, "reaction_energy": {"H": 0.09, "D": 0.064}}}, "rates": {"about": "Estimates as (kT/h) exp(−barrier/kT), with any zero-point term above, and with no entropy or tunnelling. They are for atoms that already lie as at that end, so the supply of a reactant isn't in them. A barrier under 0.15 eV has none, nor has a path with no top between its ends, or an end that is held or that lies over a dip. The isotope ratio is from the harmonic partition functions of the modes above. An error of 0.1 eV is a factor of 18 at 125 °C, and of 6 at 400 °C.", "forward at 125 °C": {"log10_per_second": {"HSE06": -22.7, "HISS": -26.4, "r²SCAN": -22.2, "RPBE": -19.7}, "spread_in_decades": 6.7, "rate_over_that_with_D_for_every_moving_H": 2.1}, "forward at 400 °C": {"log10_per_second": {"HSE06": -7.9, "HISS": -10.1, "r²SCAN": -7.6, "RPBE": -6.1}, "spread_in_decades": 4.0, "rate_over_that_with_D_for_every_moving_H": 1.7}, "reverse at 125 °C": {"log10_per_second": {"HSE06": 5.5, "HISS": 3.9, "r²SCAN": 6.6, "RPBE": 7.4}, "spread_in_decades": 3.5, "rate_over_that_with_D_for_every_moving_H": 4.3}, "reverse at 400 °C": {"log10_per_second": {"HSE06": 8.8, "HISS": 7.8, "r²SCAN": 9.4, "RPBE": 9.9}, "spread_in_decades": 2.1, "rate_over_that_with_D_for_every_moving_H": 2.5}}, "electrons_in_HSE06": {"gap of 4H-SiC, eV": 3.13, "start": {"iao_charges": {"H252": -0.12, "Si157": 1.03, "N160": -1.07}}, "top": {"iao_charges": {"H252": 0.18, "Si157": 0.56, "N160": -0.93}, "localised orbitals over the valence edge of 4H-SiC": [{"eV": 0.88, "spin": "both", "filling": 1.0, "largest_shares": {"Si157": 0.33, "H252": 0.19, "N160": 0.1, "C144": 0.08}}]}, "end": {"iao_charges": {"H252": 0.33, "Si157": 0.36, "N160": -0.88}, "localised orbitals over the valence edge of 4H-SiC": [{"eV": 1.5, "spin": "both", "filling": 1.0, "largest_shares": {"Si157": 0.54}}]}}, "ends_in_HSE06": {"start": [{"atom": "H252", "bonds_angstrom": {"Si157": 1.478}}, {"atom": "Si157", "bonds_angstrom": {"H252": 1.478, "N148": 1.767, "C144": 1.893, "C158": 1.903}, "bond_angles_degrees": [102.6, 107.9, 109.2, 110.2, 111.3, 115.5]}, {"atom": "N160", "bonds_angstrom": {"Si159": 1.765, "Si147": 1.769, "Si143": 1.783}, "bond_angles_degrees": [113.2, 114.6, 117.2]}], "end": [{"atom": "H252", "bonds_angstrom": {"N160": 1.029}}, {"atom": "Si157", "bonds_angstrom": {"N148": 1.878, "C158": 2.023, "C144": 2.041}, "bond_angles_degrees": [95.2, 100.4, 106.6]}, {"atom": "N160", "bonds_angstrom": {"H252": 1.029, "Si159": 1.862, "Si147": 1.897, "Si143": 1.91}, "bond_angles_degrees": [103.2, 105.2, 107.2, 110.1, 113.3, 116.5]}]}, "near_atoms_in_HSE06_angstrom": {"start": {"H252": [-0.19, 1.62, 0.64], "N160": [0.4, -1.15, -0.81], "Si157": [0.38, 2.11, -0.63], "Si147": [1.99, -0.4, -0.59], "Si143": [-0.54, -0.43, -2.15], "O198": [-2.27, -0.61, 0.43], "N148": [1.96, 1.35, -0.84], "C144": [-0.59, 1.47, -2.12], "O230": [2.49, -0.82, 0.93], "O224": [-0.87, -1.4, 2.46], "Si159": [0.33, -2.92, -0.73], "Si188": [-2.23, -0.71, 2.01], "C142": [-2.31, -1.04, -2.2], "O228": [-2.21, 0.76, 2.62], "C134": [3.0, -1.05, -2.08], "O246": [1.03, -3.62, 0.58], "C128": [0.33, -1.04, -3.71], "N152": [-1.28, -3.59, -0.89], "C158": [0.39, 4.02, -0.61], "Si129": [2.94, 2.06, -2.15], "Si125": [0.31, 2.09, -3.69], "C140": [1.28, -3.56, -2.21], "Si151": [-1.37, 4.73, -0.7], "Si139": [1.23, 4.63, -2.2]}, "top, those over 0.1 Å from the start": {"H252": [0.0, 0.0, 0.0], "N160": [0.37, -1.04, -0.74], "Si157": [0.34, 1.93, -0.5]}, "end, those over 0.1 Å from the start": {"H252": [-0.17, -0.84, 0.06], "Si157": [0.31, 2.01, -0.38], "Si147": [2.07, -0.34, -0.58], "Si159": [0.34, -3.02, -0.75]}}, "run_times": ["r²SCAN relaxation in our DFT code (251 atoms): 35 s on 16 vCPUs (AMD EPYC).", "r²SCAN single point with a search for lower states in our DFT code, 4 runs (251 atoms): 76 to 317 s each on 16 vCPUs (AMD EPYC, Intel Xeon).", "sketches of the reaction's routes from a model of springs: 4 s on 2 vCPUs (AMD EPYC).", "searches for saddles and their ends with a learned potential, and not DFT (251 atoms): 23 s on one shared H100.", "r²SCAN single point in our DFT code, 4 runs (251 atoms): 21 to 44 s each on 16 vCPUs (AMD EPYC, AMD EPYC 9755, Intel Xeon).", "r²SCAN relaxation of a reaction's end in our DFT code, 6 runs (251 atoms): 33 to 195 s each on 16 vCPUs (AMD EPYC, Intel Xeon).", "r²SCAN elastic band in our DFT code (251 atoms): 288 s on 16 vCPUs (AMD EPYC).", "HSE06 relaxation in our DFT code (251 atoms): 246 s on 16 vCPUs (AMD EPYC).", "HSE06 single point with a search for lower states in our DFT code (251 atoms): 25 s on one H200.", "HSE06 relaxation of a reaction's end in our DFT code, 2 runs (251 atoms): 200 to 254 s each on 16 vCPUs (Intel Xeon).", "HSE06 elastic band in our DFT code (251 atoms): 53 s on one H100.", "HSE06 single point with a search for lower states in our DFT code, 3 runs (251 atoms): 28 to 32 s each on one H100.", "HISS single point with a search for lower states in our DFT code, 3 runs (251 atoms): 44 to 57 s each on one H100.", "HISS single point with a search for lower states in our DFT code (251 atoms): 45 s on one H200.", "RPBE single point with a search for lower states in our DFT code, 4 runs (251 atoms): 72 to 202 s each on 16 vCPUs (AMD EPYC, Intel Xeon).", "r²SCAN displacements of hydrogen in our DFT code, 3 runs (251 atoms): 126 to 190 s each on 16 vCPUs (AMD EPYC, Intel Xeon)."]}